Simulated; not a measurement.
{"formula": "Li2InCrO4", "space_group": "I-4m2", "property": "band gap", "method": {"name": "HSE06, without phonons or spin–orbit coupling", "program": "dft", "known_error": "In our tests on 44 magnetic insulators of 3d metals, HSE06 missed the measured gap, mostly an edge of absorption, by 0.7 eV on average, and was usually too wide."}, "notes": ["Whether the gap is direct is judged in the zone of the magnetic cell, which is twice as large as the crystal's primitive cell and folds its bands.", "Excitations within a partly filled d shell can absorb light far below this gap.", "HSE06 with spin–orbit coupling isn't set up here for magnets.", "Spin–orbit coupling, which is left out, may change this gap.", "The remaining notes are on the crystal's structure and ground state.", "r²SCAN+U can choose the wrong magnetic order, or give one to a crystal that really has none."], "structure": {"cell": {"a": 4.144, "c": 9.179}, "sites": [["Li", "2a", 0, 0, 0], ["Li", "2c", 0, 0.5, 0.25], ["In", "2b", 0, 0, 0.5], ["Cr", "2d", 0, 0.5, 0.75], ["O", "4e", 0, 0, 0.2585], ["O", "4f", 0, 0.5, 0.5335]], "relaxed_in": "r²SCAN+U (U = 1 eV on Cr)", "starting_structure": "a calculated one from the Alexandria database"}, "values": {"band_gap_eV": 4.32, "gap_type": "direct", "least_direct_gap_eV": 4.32, "band_gap_with_spin_orbit_eV": null, "sizes_of_the_largest_moments_within_atomic_spheres_μB": {"Cr": 2.48}}, "ground_state": {"method": "r²SCAN+U", "program": "dft", "energy_above_hull_meV_per_atom": 64, "band_gap_eV": 2.79, "magnetic_order": "antiferromagnetic"}, "run_times": {"this_property": ["HSE06 single point with band energies (16 atoms, 48 k-points, bands at 5 k-points, spin-polarised): 57 s on 16 vCPUs (Intel Xeon)."]}}